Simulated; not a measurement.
{"formula": "RhAg7", "space_group": "Fm-3m", "property": "Bader charges", "method": {"name": "r²SCAN, with Bader's analysis of the density", "program": "our DFT code", "known_error": "In our tests on over 100 crystals, our DFT code's and VASP's mean charges of an element differed by 0.01 e in the median, and by about 0.3 e at most, in perchlorates, where our DFT code's match a calculation with all the electrons."}, "notes": ["A Bader charge is not an oxidation state: in a salt it's usually smaller, and in an alloy it also counts how the atoms share the space.", "Our own script averages the atoms' charges, and gives any maximum of the density on a bond between two like atoms of a non-metal or metalloid to those atoms.", "Electrons between the atoms, as in an electride, count as an atom's unless the density has a maximum there."], "structure": {"cell": {"a": 8.123}, "sites": [["Rh", "4a", 0, 0, 0], ["Ag", "4b", 0.5, 0.5, 0.5], ["Ag", "24d", 0, 0.25, 0.25]], "relaxed_in": "r²SCAN", "starting_structure": "a calculated one from the Alexandria database"}, "values": {"mean_charges_e": {"Rh": -0.26, "Ag": 0.04}, "mean_basin_volumes_Å3": {"Rh": 17.9, "Ag": 16.6}}, "ground_state": {"method": "r²SCAN", "program": "our DFT code", "energy_above_hull_meV_per_atom": 83, "magnetic_order": "none"}, "run_times": {"this_property": ["Our DFT code, r²SCAN single point with Bader charges (8 atoms, 9×9×9 k-mesh): 17 s on 4 vCPUs (Intel Xeon)."]}}